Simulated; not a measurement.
{"formula": "Cu2FeGeTe4", "space_group": "I-42m", "property": "electric field gradients and quadrupole couplings", "method": {"name": "r²SCAN+rVV10", "program": "dft", "known_error": "In our tests on 74 crystals, none a known magnet or with a U, 83 quadrupole couplings lay typically 10% from the measured ones, but small ones can be far off, and in four salts with nearly degenerate d orbitals Fe's Mössbauer splittings were mostly 1.6 to 3 times too large."}, "notes": ["The gradients are for atoms at rest. Vzz is the tensor's principal value of largest size. A coupling is the size of eQVzz/h, for the isotope's tabulated quadrupole moment Q (Stone, IAEA, INDC(NDS)-0833, 2021).", "Spin–orbit coupling is left out, which can move the gradients at and beside Te. In our tests it moved some heavy elements' by next to nothing, and Bi's in Bi₂Se₃ by over half.", "The gradients are those of the magnetic state, whose order, uneven filling of the orbitals or slight distortion can give a site a gradient or an asymmetry that the structure's symmetry forbids. Where it makes a site's atoms differ, the largest is given. An NQR line leaves out the hyperfine field of that order, which would split it.", "The remaining notes are on the crystal's structure and ground state.", "r²SCAN+rVV10 can choose the wrong magnetic order, or give one to a crystal that really has none."], "caution": "The crystal's structure or ground state is in some doubt; see the notes after the results.", "values": {"sites": {"Cu": {"Vzz_1e21_V_per_m2": -0.7, "asymmetry": 0.07, "Vzz_axis": "along c", "isotope": "63Cu", "quadrupole_coupling_size_MHz": 3.72, "highest_NQR_line_MHz": 1.86}, "Fe": {"Vzz_1e21_V_per_m2": -10.6, "asymmetry": 0.04}, "Ge": {"Vzz_1e21_V_per_m2": 0.54, "asymmetry": 0.26, "isotope": "73Ge", "quadrupole_coupling_size_MHz": 2.58, "highest_NQR_line_MHz": 0.428}, "Te": {"Vzz_1e21_V_per_m2": 42.9, "asymmetry": 0.07}}}, "structure": {"cell": {"a": 6.002, "c": 11.783}, "sites": [["Cu", "4d", 0, 0.5, 0.25], ["Fe", "2a", 0, 0, 0], ["Ge", "2b", 0, 0, 0.5], ["Te", "8i", 0.2468, 0.2468, 0.1311]], "relaxed_in": "r²SCAN+rVV10", "starting_structure": "a calculated one from the Alexandria database"}, "ground_state": {"method": "r²SCAN+rVV10", "program": "dft", "energy_above_hull_meV_per_atom": 39, "magnetic_order": "antiferromagnetic"}, "notes_on_the_results": {"notes": ["Among the atoms of Cu, Vzz lies along 2 different directions.", "By Löwdin's projections, Cu's d orbitals hold 9.81 electrons, and dxy + dx²−y² − (dxz + dyz)/2 − dz² is −0.02, with z along the axis of Vzz. These counts move charge from anions to cations, so they compare only between sites with like neighbours, and to about 0.03 electron. A positive imbalance makes Vzz more positive, but uneven p orbitals, which aren't counted, often outweigh it.", "The remaining notes are on the crystal's structure and ground state.", "Calculated moments can open a gap as narrow as this crystal's in one that is really a metal, as r²SCAN's do in TaSe₂, though a real gap may also be wider."]}, "run_times": {"this_property": ["r²SCAN+rVV10 single point with electric field gradients (16 atoms, 256 k-points, spin-polarised): 2.0 min on 16 vCPUs (AMD EPYC).", "r²SCAN+rVV10 single point (16 atoms, 256 k-points, spin-polarised): 2.3 min on 16 vCPUs (AMD EPYC).", "Together these used 68 vCPU-minutes."]}}